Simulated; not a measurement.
{"formula": "CaRhF6", "space_group": "C2/m", "property": "band gap", "method": {"name": "HSE06, without phonons or spin–orbit coupling", "program": "dft", "known_error": "In our one test on a magnet of a 4d or 5d metal HSE06's gap was about 2 eV wider than the measured one, and in 44 magnetic insulators of 3d metals it missed by 0.7 eV on average."}, "notes": ["Whether the gap is direct is judged in the zone of the magnetic cell, which is twice as large as the crystal's primitive cell and folds its bands.", "An atomic sphere holds only a third to three quarters of a 4d or 5d ion's spin.", "The remaining notes are on the crystal's structure and ground state.", "r²SCAN can choose the wrong magnetic order, or give one to a crystal that really has none."], "caution": "The crystal's structure or ground state is in some doubt; see the notes after the results.", "structure": {"cell": {"a": 9.733, "b": 5.849, "c": 5.594, "beta": 125.82}, "sites": [["Ca", "2a", 0, 0, 0], ["Rh", "2d", 0, 0.5, 0.5], ["F", "4i", 0.27, 0, 0.3917], ["F", "8j", 0.0613, 0.2708, 0.7856]], "relaxed_in": "r²SCAN", "starting_structure": "a calculated one from the Alexandria database"}, "values": {"band_gap_eV": 2.33, "gap_type": "direct", "least_direct_gap_eV": 2.33, "sizes_of_the_largest_moments_within_atomic_spheres_μB": {"Rh": 0.62}}, "ground_state": {"method": "r²SCAN", "program": "dft", "energy_above_hull_meV_per_atom": 7, "band_gap_eV": 0.51, "magnetic_order": "antiferromagnetic"}, "notes_on_the_results": {"notes": ["The remaining notes are on the crystal's structure and ground state.", "The crystal's relaxation moved far from the starting structure.", "The crystal lies 7 meV per atom above another structure of this formula, one from the Materials Project in space group R-3.", "The ground state leaves out spin–orbit coupling, which is strong on Rh, and can change or remove the moments, and with them the order and any gap."]}, "run_times": {"this_property": ["HSE06 single point with band energies (16 atoms, 24 k-points, bands at 5 k-points, spin-polarised): 43 s on 16 vCPUs (AMD EPYC)."]}}